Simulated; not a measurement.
{"formula": "IrPt2Zn4", "space_group": "Cmmm", "property": "relaxed structure and formation energy", "method": {"name": "r²SCAN", "program": "our DFT code", "known_error": "On alloys and other crystals with few anions or none in our tests, it missed measured formation enthalpies by 0.05 eV per atom and volumes by 1.5% on average. Its competing phases and elements may have used any of our builds. Put on one zero, their energies agreed within 0.13 meV per atom in nine of ten, but about one magnetic run in fifty ended in another state."}, "notes": ["A learned potential took the relaxation's first steps, and DFT finished it. No distortion of lower symmetry was looked for, except any that an order of spins or orbitals brings, so the crystal may be unstable against one.", "The values with spin–orbit coupling rest on a further run, with no atom moved. All the others leave it out. In our tests on six compounds, our DFT code and VASP differed by 0.01 eV per atom on average in the coupling's effect on the formation energy.", "The hull is built from a list of measured and predicted phases of these elements, in the same method. Most of those were relaxed by a learned potential and then loosely by DFT, which in a few left the potential's cell as it was.", "In our tests the cohesive energies of 22 transition metals missed by 0.4 eV per atom on average, and a compound carries its elements' errors in proportion.", "The states at the Fermi level are averaged over about 0.1 eV.", "A label such as Zn1 counts that element's sites, in the structure's order.", "The formation energy is relative to fcc Ir, fcc Pt and hcp Zn.", "Our list of phases has no other structure of this formula, so none was compared."], "values": {"formation_energy_eV_per_atom": -0.399, "energy_above_hull_meV_per_atom": 89, "cohesive_energy_eV_per_atom": 3.88, "band_gap_eV": 0.0, "states_at_fermi_level_per_eV_per_atom": 0.28, "unenhanced_sommerfeld_coefficient_mJ_per_K2_per_mol_of_atoms": 0.67, "density_g_per_cm3": 13.17, "volume_Å3_per_atom": 15.2, "magnetic_order": "none", "formation_energy_with_spin_orbit_eV_per_atom": -0.377, "band_gap_with_spin_orbit_eV": 0.0, "states_at_fermi_level_with_spin_orbit_per_eV_per_atom": 0.28, "dimensions_of_bonding": 3, "is_polar": false, "nearest_neighbours_Å": {"Ir–Zn": 2.58, "Pt–Zn": 2.58}, "neighbours": {"Ir": "8 Zn (4 at 2.58 and 4 at 2.67 Å) and 4 Pt at 2.95 Å [distorted cuboctahedron]", "Pt": "8 Zn (2 at 2.58, 4 at 2.59 and 2 at 2.60 Å), 2 Pt at 2.91 Å and 2 Ir at 2.95 Å [distorted anticuboctahedron]", "Zn1": "2 Ir at 2.58 Å, 4 Pt at 2.59 Å and 6 Zn (2 at 2.91 and 4 at 3.03 Å)", "Zn2": "4 Pt (2 at 2.58 and 2 at 2.60 Å), 5 Zn (1 at 2.61 and 4 at 3.03 Å) and 2 Ir at 2.67 Å"}, "lowest_mixture_of_other_formulas": [{"formula": "PtZn", "space_group": "P4/mmm", "share_of_atoms": 0.571, "formation_energy_eV_per_atom": -0.632, "structure_is_from": "the Materials Project"}, {"formula": "Ir4Zn9", "space_group": "I4/mmm", "share_of_atoms": 0.371, "formation_energy_eV_per_atom": -0.305, "structure_is_from": "our own calculations"}, {"formula": "IrZn", "space_group": "C2/m", "share_of_atoms": 0.057, "formation_energy_eV_per_atom": -0.24, "structure_is_from": "OQMD"}], "energy_above_that_mixture_meV_per_atom": 89}, "structure": {"cell": {"a": 5.81, "b": 8.547, "c": 4.286}, "sites": [["Ir", "2a", 0, 0, 0], ["Pt", "4j", 0, 0.2366, 0.5], ["Zn", "4e", 0.25, 0.25, 0], ["Zn", "4h", 0.2755, 0, 0.5]], "relaxed_in": "r²SCAN", "before_relaxation": {"source": "a calculated one from the Alexandria database", "space_group": "Cmmm", "cell": {"a": 5.871, "b": 8.667, "c": 4.333}, "sites": [["Ir", "2a", 0, 0, 0], ["Pt", "4j", 0, 0.2362, 0.5], ["Zn", "4e", 0.25, 0.25, 0], ["Zn", "4h", 0.2761, 0, 0.5]]}}, "notes_on_the_results": {"notes": ["No lower state came from starting with parallel or opposed spins."]}, "run_times": {"relaxation_and_ground_state": ["The learned potential PET-MAD, first guess at the structure, which DFT may not use (7 atoms): 10 s on 4 vCPUs (AMD EPYC).", "Our DFT code, r²SCAN single point, 10 runs: from 13 s (7 atoms, 288 k-points, light settings) to 66 s (14 atoms, 144 k-points, spin-polarised, light settings) on 4 vCPUs (Intel Xeon), summing to 4.7 min.", "Our DFT code, r²SCAN single point (14 atoms, 144 k-points, spin-polarised, light settings): 8 s on 16 vCPUs (AMD EPYC).", "Our DFT code, r²SCAN relaxation (7 atoms, 360 k-points, 5 steps): 11 s on 16 vCPUs (Intel Xeon).", "Our DFT code, r²SCAN single point with band energies (7 atoms, 420 k-points, bands at 332 k-points): 18 s on 16 vCPUs (Intel Xeon).", "Our DFT code, r²SCAN single point with density of states (7 atoms, 216 k-points, 1,728-point k-mesh for the density of states): 33 s on 4 vCPUs (Intel Xeon).", "Our DFT code, r²SCAN+SOC single point with density of states (7 atoms, 216 k-points, 1,728-point k-mesh for the density of states): 34 s on 16 vCPUs (Intel Xeon).", "Together these used 41 vCPU-minutes."]}}